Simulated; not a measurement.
{"formula": "Ba2HgF6", "space_group": "Immm", "property": "orbital make-up of the electronic states", "method": {"name": "r²SCAN, with Löwdin's projections of the states", "program": "our DFT code", "known_error": "In our tests on 61 crystals, our DFT code and VASP agreed within 0.05 eV on a centre and 1 point on a share nine times in ten, but another choice of orbitals often changes a share by 10 to 60% of itself, and typically moves a centre by 0.1 eV, or by 0.3 for an early metal's d and 0.7 for a metal's p."}, "notes": ["Our DFT code projects the states on free atoms' orbitals, made orthogonal by Löwdin's method, and our own script averages over energy, so counts and shares are approximate.", "A shell's centre is the mean energy of the middle 80% of its filled states, over all its element's atoms, and its marks are the means around their 10% and 90% points. Its count includes its share of the bonds, so a formally empty shell has one too.", "What a shell has below the lowest energy that is counted, as in the 2s bands of N, O and F, is left out, so its count can be short.", "Energies are from the valence-band top, and states are counted down to −12 eV, or −17 for Ba 5p and Hg 5d. A shell may have gaps between its marks, so its centre is a mean and needn't be a level. Weight in a distant band can pull a mark far out, and the centre too.", "The shares of the highest filled and the lowest empty state are means over any states that are degenerate with them. Those within 0.3 eV can differ, since a flatter band nearby can outweigh that state.", "The empty d shell of Ba is projected on for the shares, and not for the counts.", "The d shell of Ba is wide enough to take in part of the neighbours' states, so its weight in the filled states can be too high.", "These states are calculated without spin–orbit coupling, which would split Ba 5p and Hg 5d.", "The remaining notes are on the crystal's structure and ground state.", "The gap of a halide in r²SCAN is typically 25 to 35% too narrow, by our tests.", "With spin–orbit coupling a gap in r²SCAN is usually too narrow, so it needn't be nearer the real one than the gap without."], "caution": "Some of these results are doubtful; see the notes after them.", "values": {"filled_shells": {"Ba 5p": {"electrons_per_atom": 5.9, "centre_eV": -8.67, "lower_mark_eV": -8.8, "upper_mark_eV": -7.1}, "Hg 5d": {"electrons_per_atom": 10.0, "centre_eV": -3.23, "lower_mark_eV": -3.9, "upper_mark_eV": -0.6}, "F 2p": {"electrons_per_atom": 5.8, "centre_eV": -1.33, "lower_mark_eV": -3.0, "upper_mark_eV": -0.4}}, "shares_within_0.3_eV_of_the_valence_band_top_percent": {"F 2p": 77, "Hg 5d": 20, "Ba 5d": 1, "the rest": 2}, "shares_within_0.3_eV_of_the_conduction_band_bottom_percent": {"F 2p": 18, "Ba 5d": 1, "the rest": 82}, "shares_of_the_highest_filled_state_percent": {"F 2p": 79, "Hg 5d": 21, "the rest": 1}, "shares_of_the_lowest_empty_state_percent": {"F 2p": 15, "the rest": 85}}, "structure": {"cell": {"a": 4.257, "b": 5.994, "c": 12.566}, "sites": [["Ba", "4i", 0, 0, 0.337], ["Hg", "2a", 0, 0, 0], ["F", "4h", 0, 0.274, 0.5], ["F", "8l", 0, 0.2365, 0.1554]], "relaxed_in": "r²SCAN", "starting_structure": "a calculated one from the Alexandria database"}, "ground_state": {"method": "r²SCAN", "program": "our DFT code", "energy_above_hull_meV_per_atom": 42, "magnetic_order": "none"}, "notes_on_the_results": {"notes": ["The highest energy at which Ba 5p holds most of the states is −8.42 eV, and the next band begins 4.40 eV above that.", "The rest of the states lies in shells that aren't named, such as most elements' outer s, or in no orbital, as between the atoms. At the conduction-band bottom it is so large that the named shells are a poor description. Most metals' empty p shells aren't projected on, so their neighbours' counts and shares take in part of that weight.", "The remaining notes are on the crystal's structure and ground state.", "The crystal lies 42 meV per atom above another structure of this formula, one from our own calculations in space group P-3."]}, "run_times": {"this_property": ["Our DFT code, r²SCAN single point with density of states, 2 runs (9 atoms, 6×6×6 k-mesh, 14×14×14 k-mesh for the density of states): 10 to 27 s each on 16 vCPUs.", "Of these, the runs added for the analysis of the shells (methods run: r²SCAN) used 2.7 vCPU-minutes.", "Of these, the runs added for the analysis of the band edges (methods run: r²SCAN) used 7.2 vCPU-minutes.", "A calculation may also rest on runs that weren't added for it."]}}